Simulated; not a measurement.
{"formula": "Ba2TiO4", "space_group": "P2_1/c", "property": "point defect", "of": {"defect": "K on Ba's site", "site": ["Ba", "4e", 0.3069, 0.1594, 0.0743]}, "method": {"name": "r²SCAN supercell at one k-point, searched from several starting structures in PBEsol, relaxed in VASP, given its energies by single points in our DFT code, corrected for its size, and set against HSE06's band edges, with VASP's changes of energy in a larger supercell of 112 atoms", "program": "VASP 6.6.1 for the supercells' structures, with our DFT code for their energies, our DFT code for the band edges and the permittivity, and pydefect 0.10.1 for the correction", "known_error": "Twenty-four acceptors' levels were 0.26 eV from measured ones on average, and mostly too deep, and localised holes were up to 0.8 eV too deep; formation energies were 0.5 eV off for Schottky and Frenkel pairs, nearly all in halides, and a like calculation of neutral oxygen vacancies was 0.8 eV off; those tests had no larger supercell, with which 21 acceptors' error fell from 0.22 to 0.16 eV. All those tests but the oxygen vacancies' had VASP's energies for the supercells, and not our DFT code's. The cells weren't relaxed again in our DFT code, which would usually change the energies only slightly. A capture's relaxation and emission peak are more sensitive to that."}, "notes": ["The remaining notes are on the crystal's structure and ground state.", "In a wide-gap oxide of Ti, V, Nb, Ta, Mo or W, the gap in r²SCAN is typically 0 to 15% below the measured edge of absorption, by our tests."], "caution": "Some of these results are doubtful; see the notes after them.", "values": {"host_band_gap_eV": 5.74, "stable_charges": [1, 0, -1], "transition_levels": [{"charges": "+1/0", "above_valence_band_eV": null, "below_conduction_band_eV": null}, {"charges": "0/-1", "above_valence_band_eV": 1.13, "below_conduction_band_eV": 4.61, "kind": "hole localised at the defect"}], "formation_energy_with_fermi_level_at_valence_band_top_eV": {"+1": 0.43, "0": 1.22, "-1": 2.35}, "formation_energy_with_fermi_level_in_mid_gap_eV": -0.52, "growth_for_these_energies": {"favours_the_defect": "most", "chemical_potentials_from_elements_at_0_K_eV": {"K": -1.93, "Ba": -4.92}, "in_equilibrium_with": ["O₂ gas at 1000 K and 1 bar", "solid K₂TiO₃ from the Materials Project"]}, "unpaired_electrons": {"+1": 0, "0": 1, "-1": 0}, "capture_of_a_carrier": {"charge_before": 0, "captures": "electron", "zero_phonon_line_eV": 4.61, "relaxation_energy_eV": 1.28, "mean_phonon_energy_meV": 58, "huang_rhys_factor": 22.0, "classical_barrier_to_nonradiative_capture_eV": 2.17, "emission_peak_if_radiative_eV": 3.33, "emission_width_at_300_K_eV": 0.71}}, "structure": {"cell": {"a": 6.148, "b": 7.682, "c": 11.873, "beta": 117.45}, "sites": [["Ba", "4e", 0.0251, -0.0011, 0.3007], ["Ba", "4e", 0.3069, 0.1594, 0.0743], ["Ti", "4e", 0.3434, 0.72, 0.0828], ["O", "4e", 0.1424, 0.6755, 0.6375], ["O", "4e", 0.2591, 0.6813, 0.4281], ["O", "4e", 0.2791, 0.0091, 0.5655], ["O", "4e", 0.3336, 0.2397, 0.8116]], "relaxed_in": "r²SCAN", "starting_structure": "a measured one from the Crystallography Open Database"}, "ground_state": {"method": "r²SCAN", "program": "our DFT code", "energy_above_hull_meV_per_atom": 0, "magnetic_order": "none"}, "notes_on_the_results": {"notes": ["Charges from +3 to −1 were calculated, in a supercell of 56 atoms whose images lie 9.8 Å apart. There, at one mean-value k-point, away from Γ, VASP relaxed 69 defect structures with PBEsol, and then, with r²SCAN, the best at each charge that the defect held. A relaxation stops, often at its first step in the second functional, once it is predicted to gain under 4 meV more in the first or 8 meV in the second, and that gain is counted. One that runs out of steps may have up to 50 meV left. The size correction (after Kumagai and Oba) uses a static permittivity of 13.0 to 16.5 by axis. Each of two sites of Ba had its own search through the charges. The numbers here are for the site Ba2, on which the defect costs least in r²SCAN, to within 0.05 eV, at a charge of 0.", "Aligned by the mean electrostatic potential, HSE06's valence-band top lies 0.70 eV below r²SCAN's, and its conduction-band bottom 0.29 eV above r²SCAN's, whose gap is 4.75 eV with the supercell's settings. Unless it is said below, a deep level stays put while those edges move, so its depth changes by that edge's shift.", "The formation energies and levels are from single points in our DFT code with r²SCAN, at the same k-point, on the structures that VASP relaxed: the perfect cell's and the defect's at charges of +3, +2, +1, 0 and −1, and also as the trapped hole distorts it. The elements' energies are our DFT code's too, as the chemical potentials are. The structures, the spins, the orbitals that decide which states count, the changes in the larger supercell and the relaxation that follows a capture are VASP's. So are r²SCAN's own gap and band edges above, and the energy by which the perfect crystal traps a carrier, which therefore compares only roughly with the energies here. Any other structure's energy is VASP's, plus the two codes' difference at the nearest of those charges.", "With r²SCAN, VASP also relaxed the states that are stable or nearly so in a larger supercell, of 112 atoms whose images lie 13.1 Å apart, and corrected them likewise. That changed their energies by +0.05 eV at +1, −0.03 eV at 0 with the hole trapped and −0.01 eV at −1. The results include those changes, while the structures, the relaxation that follows a capture and any other state's energy are the first cell's. Counting from the valence-band top, the first cell alone gave (+1/0) unsettled at 0.87 eV; (0/−1) at 1.12 eV.", "The level (+1/0) isn't settled, since if the localised hole comes out too deep, it comes out too near the valence band. The crossing (+1/−1) doesn't depend on that, and lies 0.96 eV above the valence-band top. At the level (0/−1) the hole is localised on a pair of O that were 3.07 Å apart. Its energy is taken from the orbital that it empties, in the distorted cell with that orbital filled, since r²SCAN would spread it out, and moves with the valence-band top from r²SCAN to HSE06.", "At a charge of −1, it has 6 O at 2.62 to 3.12 Å, where Ba had 6 O at 2.55 to 3.08 Å. At a charge of +1, it has 4 O at 2.60 to 3.07 Å, where Ba had 6 O at 2.55 to 3.08 Å (of which 2 O are now 3.32 to 3.48 Å away), and one O atom has moved 1.6 Å off its site, and two O have formed a bond of 1.50 Å. At a charge of 0 the defect has the localised hole. It is shared by two O, which close from 3.07 to 2.45 Å and hold 50% and 31% of its orbital.", "At a charge of 0 the defect can capture an electron from the conduction-band bottom, which frees 4.61 eV. The atoms then move, by 3.7 amu^½ Å in mass-weighted distance, and give 1.28 eV to phonons, so the emission peaks at 3.33 eV. Of that relaxation, 0.37 eV is the correction for the cell's size, mostly for the ions' polarisation beyond it. The motion and its forces are only those within the cell. By the forces that set off that motion, the phonons' mean energy is 58 meV, and so the Huang–Rhys factor is 22. That makes the band 0.64 eV wide at half its height in the cold, and 0.71 eV at 300 K. The two states' parabolas cross 2.2 eV up, which is the classical barrier to capture without light. Any error in HSE06's gap passes into these energies. Stiff modes rule the phonons' mean energy, so the Huang–Rhys factor is a lower bound. The electron is taken from its band's edge, though by this method it first traps itself in this crystal, by 0.67 eV, which would lower the zero-phonon line by as much. In our tests in GaN, this method's emission peaks were 0.15 to 0.9 eV too low.", "At a charge of +3 and +1 at least one starting structure didn't settle, or rearranged the whole cell, and is left out.", "The levels on the other site are only for information, and are from r²SCAN's energies in the first supercell, counted from HSE06's valence-band top. On Ba1 it costs 0.44 eV more in mid-gap, and has (+1/−1) at 1.14 eV.", "By this method a hole also traps itself in the perfect crystal, by 0.72 eV, so no more than the rest of its depth binds it to the defect.", "These numbers aren't settled, and are only for information. Counted from the valence-band top, the runs put the level (+1/0) at 0.79 eV.", "O₂ is taken as no richer than at 1000 K and 1 bar, and all else is at 0 K. With the Fermi level less than 3.39 eV below the conduction-band bottom its energy is below zero, so it would form until it had pushed the Fermi level back.", "The charge 0 is stable by only 0.17 eV, which is within this method's error, so it may not be stable at all. This K has no valence electron left to give once the defect's charge is −1, so at +1 the further holes are on the host's atoms. Only the nearest neighbours are listed, so longer bonds may be left out. An element's sites are numbered in the order in which the structure lists them. In such a compound of Ti, HSE06's gap may be too wide as well as too narrow, and the levels' depths err with it. The edges' error also passes into the formation energies of charged states, and of those with a shallow or localised carrier."]}, "run_times": {"this_property": ["Our DFT code, r²SCAN single point, 8 runs: from 14 s (28 atoms, 24 k-points) to 4.5 min (56 atoms, 1 k-point, spin-polarised, charged cell) on 4 vCPUs, summing to 12 min.", "Our DFT code, HSE06 single point with band energies (28 atoms, 12 k-points, bands at 7 k-points): 4.8 min on 16 vCPUs (AMD EPYC).", "Our DFT code, r²SCAN single point with band energies (28 atoms, 40 k-points, bands at 4 k-points): 10 s on 16 vCPUs (AMD EPYC).", "Our DFT code, r²SCAN DFPT Γ-point phonons, permittivity and Born charges with their ground state (28 atoms, 24 k-points, further k-points of its own for the field's response): 1.8 min on 16 vCPUs (AMD EPYC).", "pydefect, finite-size charge corrections, 82 runs: 2 to 4 s each on 4 vCPUs, summing to 3.0 min.", "Our DFT code, r²SCAN single point with band energies (28 atoms, 40 k-points, bands at 12 k-points): 30 s on 4 vCPUs (Intel Xeon).", "Its runs, timed or not, include those on the perfect crystal, and any on an element, but not those behind its hull of competing phases."]}}